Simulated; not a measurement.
{"formula": "Zn2Ti3O8", "space_group": "C2/m", "property": "large polarons", "method": {"name": "r²SCAN, by Fröhlich's model and Feynman's solution of it, from the band masses, the Born charges and the vibrations at Γ", "program": "dft", "known_error": "In our tests on six simple semiconductors and halides, the electrons' coupling lay within 20% of the value that follows from measurements in five (listed by Devreese, arXiv:cond-mat/0004497) and was half of it in CuCl (whose measured phonon we took from memory), and holes, edges of d or f bands and compounds of Pb, Bi or Po weren't tested."}, "notes": ["Masses are in electron masses, at the polar phonons' energy from each band edge, and α is the Fröhlich coupling. The model leaves out short-range forces, which can trap a carrier whatever its α.", "Here k is in the reciprocal vectors of the cell that is given.", "The remaining notes are on the crystal's structure and ground state.", "The gap in r²SCAN is typically 20 to 30% too narrow, by our tests."], "caution": "The crystal's structure or ground state is in some doubt; see the notes after the results.", "values": {"electron_frohlich_coupling": 3.24, "electron_polaron_binding_meV": 237, "electron_polaron_mass_m_e": 3.6, "hole_frohlich_coupling": 3.5, "hole_polaron_binding_meV": 263, "hole_polaron_mass_m_e": 5.4, "mean_longitudinal_polar_phonon_meV": 70}, "structure": {"cell": {"a": 11.448, "b": 5.997, "c": 5.074, "beta": 124.07}, "sites": [["Zn", "4i", 0.3157, 0, 0.7854], ["Ti", "2a", 0, 0, 0], ["Ti", "4h", 0, 0.2661, 0.5], ["O", "4i", 0.1112, 0, 0.4728], ["O", "4i", 0.3898, 0, 0.5052], ["O", "8j", 0.1062, 0.2319, 0.9551]], "relaxed_in": "r²SCAN", "starting_structure": "a calculated one from the Materials Project"}, "ground_state": {"method": "r²SCAN", "program": "dft", "energy_above_hull_meV_per_atom": 47, "magnetic_order": "none"}, "notes_on_the_results": {"notes": ["ε∞ is 5.14 and ε₀ is 60.9, and 1/ε∞ − 1/ε₀, as a mean over directions, is 0.173. The longitudinal polar modes that screen most lie between 41 and 93 meV.", "Electrons, at Γ: the conductivity mass is 1.7, and α uses ⟨√m⟩² = 1.7. Summed over the polar modes, α is 3.24, and with a mean phonon of 70 meV the length √(ħ/2mω) is 5.7 Å. The polaron is bound by 237 meV, and its mass is 3.6. By direction and band, the masses run from about 1.1 to 4.3 or more, so one mass stands for them only roughly. So heavy a carrier, with so short a length, may really be a small polaron, which this model doesn't describe.", "Holes, at a point near k = (0, 0.39, 0): the conductivity mass is 2.2, and α uses ⟨√m⟩² = 2.1. Summed over the polar modes, α is 3.50, and with a mean phonon of 71 meV the length √(ħ/2mω) is 5.1 Å. The polaron is bound by 263 meV, and its mass is 5.4. With the band's anisotropy, the coupling adds to the polaron's mass, to first order, as α = 3.99 would in a round band. By direction and band, the masses run from about 1.2 to 4.3 or more, so one mass stands for them only roughly. So heavy a carrier, with so short a length, may really be a small polaron, which this model doesn't describe.", "Each band within 0.12 eV of an edge is calculated out to 0.4 Å⁻¹ from it, and interpolated smoothly between the calculated directions. The conductivity mass is from the carriers' mean squared speed in those bands, by Boltzmann's weights. Their kT is set to two fifths of the phonons' energy, so that a parabolic band's current would be carried at that energy.", "For the coupling and the range of masses, a band is taken as a parabola in each direction, which understates α and the polaron's mass where it flattens further out. Where it doesn't reach the phonons' energy, the parabola is fitted where it comes nearest to that, and is rough. In the coupling, a split-off band counts by its Boltzmann factor at 300 K, or is left out if it's over 0.04 eV away and flat in some direction. A polaron's mass is the conductivity mass times the factor that Feynman's whole solution gives for the ellipsoid that best fits its band.", "The remaining notes are on the crystal's structure and ground state.", "The crystal's relaxation moved far from the starting structure.", "The crystal lies 47 meV per atom above another structure of this formula, one from the Materials Project in space group P4_332."]}, "run_times": {"this_property": ["r²SCAN DFPT Γ-point phonons, permittivity and Born charges with their ground state (13 atoms, 120 k-points, further k-points of its own for the field's response): 27 s on 16 vCPUs (AMD EPYC).", "r²SCAN DFPT Γ-point phonons with their ground state (13 atoms, 432 k-points): 57 s on 16 vCPUs (AMD EPYC).", "r²SCAN single point with band energies, 2 runs (13 atoms, 64 k-points): 8 s (bands at 105 k-points) and 8 s (bands at 197 k-points) on 16 vCPUs (AMD EPYC).", "r²SCAN single point with band energies, 2 runs (13 atoms, 64 k-points): 6 s (bands at 1 k-point) and 8 s (bands at 6 k-points) on 4 vCPUs (AMD EPYC).", "Together these used 28 vCPU-minutes."]}}